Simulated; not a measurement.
{"series": "Binding of L, with a charge of −1, to give V(V) with 6 × L, at a net charge of −1", "what_changes": "the ligand L", "about": "These values are gathered from the members' own records, and the series may have further members that aren't given here. A pair of members is compared in the methods that have both. The methods disagree on it if two put it in opposite orders, each by more than any stated margin, and it's otherwise too close to tell if one is within that margin. Signs are counted likewise. A percentage is null where the mean size is within the margin. Agreement between methods doesn't show that they're right.", "quantities": [{"quantity": "log₁₀ K of binding, with no outer waters", "methods_and_checks": ["Single points in def2-TZVPD and SMD water, with any CCSD(T) in a local approximation (DLPNO) and near its basis limit, on B3LYP-D4's structures and vibrations of the lowest forms that a learned potential proposed, at 25 °C. Each species' form was chosen by ωB97M-V, allowing for outer waters, and so needn't be its lowest without them, or in another method. Against 553 binding constants that were measured, or follow from measured constants, ωB97M-V's values with no outer waters were 9.3 powers of ten off on average (185% of their mean size), with a mean error of +9.3. The other methods' average misses were: PBE0-D3(BJ) 10.0, r²SCAN-D4 10.1, LC-ωPBE-D3(BJ) 10.4, CCSD(T) 9.1 (on 188). Between like-charged cases that differ only in the ion or the ligand, the 2741 changes were off by 121% of their measured mean size, and 93% of the 1754 of a power of ten or more had the right sign. Within one oxidation state, the 2708 changes were off by 120% of their measured mean size, and 93% of the 1736 of a power of ten or more had the right sign. The check of ωB97M-V, whose marks were 2 powers of ten, 50% and 85%, was missed.", "The local approximation can err more for a metal's oxo ions than for other species. On seven such reactions it was within 0.04 eV of canonical CCSD(T) for four, and off by 1.0, 2.2 and 2.3 powers of ten for the rest, the last being for HMnO₄'s pKa with no outer waters, which it puts at −2.0 against the canonical −4.3 (about 50% off)."], "members": [{"member": "chloride, as Cl⁻", "note": "[VCl₅(H₂O)] + Cl⁻ ⇌ [VCl₆]⁻ + H₂O. Its record lists a doubt.", "ωB97M-V": 7.3, "PBE0-D3(BJ)": 9.0, "r²SCAN-D4": 8.7, "LC-ωPBE-D3(BJ)": 7.3, "CCSD(T)": 7.4}, {"member": "fluoride, as F⁻", "note": "[VF₅(H₂O)] + F⁻ ⇌ [VF₆]⁻ + H₂O. Its record lists a doubt.", "ωB97M-V": 23.6, "PBE0-D3(BJ)": 24.2, "r²SCAN-D4": 25.4, "LC-ωPBE-D3(BJ)": 22.8, "CCSD(T)": 23.9}], "agreement": {"margin": 0.5, "all methods": {"on_each_member's_sign": {"agree": 2, "disagree": 0}, "on_each_pair's_order": {"agree": 1, "disagree": 0}}, "PBE0-D3(BJ) against ωB97M-V": {"on_each_member's_sign": {"agree": 2, "disagree": 0}, "on_each_pair's_order": {"agree": 1, "disagree": 0}, "mean_difference": 1.15, "mean_absolute_difference_as_percent_of_the_mean_size": 7.4, "mean_absolute_difference_in_changes_between_members_as_percent_of_their_mean_size": 6.7}, "r²SCAN-D4 against ωB97M-V": {"on_each_member's_sign": {"agree": 2, "disagree": 0}, "on_each_pair's_order": {"agree": 1, "disagree": 0}, "mean_difference": 1.6, "mean_absolute_difference_as_percent_of_the_mean_size": 10.4, "mean_absolute_difference_in_changes_between_members_as_percent_of_their_mean_size": 2.5}, "LC-ωPBE-D3(BJ) against ωB97M-V": {"on_each_member's_sign": {"agree": 2, "disagree": 0}, "on_each_pair's_order": {"agree": 1, "disagree": 0}, "mean_difference": -0.4, "mean_absolute_difference_as_percent_of_the_mean_size": 2.6, "mean_absolute_difference_in_changes_between_members_as_percent_of_their_mean_size": 4.9}, "CCSD(T) against ωB97M-V": {"on_each_member's_sign": {"agree": 2, "disagree": 0}, "on_each_pair's_order": {"agree": 1, "disagree": 0}, "mean_difference": 0.2, "mean_absolute_difference_as_percent_of_the_mean_size": 1.3, "mean_absolute_difference_in_changes_between_members_as_percent_of_their_mean_size": 1.2}}}, {"quantity": "the product's shortest bond from the centre to that ligand, in Å", "methods_and_checks": ["B3LYP-D4 in C-PCM water, with no outer waters. Each species' form was chosen by ωB97M-V, allowing for outer waters, and so needn't be its lowest without them, or in another method."], "members": [{"member": "chloride, as Cl⁻", "note": "In [VCl₆]⁻.", "B3LYP-D4": 2.278}, {"member": "fluoride, as F⁻", "note": "In [VF₆]⁻.", "B3LYP-D4": 1.785}]}]}